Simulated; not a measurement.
{"formula": "SrCa2F6", "space_group": "I4/mmm", "property": "electric field gradients and quadrupole couplings", "method": {"name": "r²SCAN", "program": "dft", "known_error": "In our tests on 74 crystals, 83 quadrupole couplings of various elements lay typically 10% from the measured ones, and within 25% four times in five, though small ones can be far off."}, "notes": ["The gradients are for atoms at rest. Vzz is the tensor's principal value of largest size. A coupling is the size of eQVzz/h, for the isotope's tabulated quadrupole moment Q (Stone, IAEA, INDC(NDS)-0833, 2021). A site's number counts its element's sites in the structure's order.", "The remaining notes are on the crystal's structure and ground state.", "The gap of a halide in r²SCAN is typically 25 to 35% too narrow, by our tests."], "values": {"sites": {"Sr": {"Vzz_1e21_V_per_m2": -3.35, "asymmetry": 0.0, "isotope": "87Sr", "quadrupole_coupling_size_MHz": 24.7, "highest_NQR_line_MHz": 4.12}, "Ca": {"Vzz_1e21_V_per_m2": 0.47, "asymmetry": 0.0, "Vzz_axis": "along c", "isotope": "43Ca", "quadrupole_coupling_size_MHz": 0.467, "highest_NQR_line_MHz": 0.1}, "F1": {"Vzz_1e21_V_per_m2": -0.71, "asymmetry": 0.0}, "F2": {"Vzz_1e21_V_per_m2": -1.22, "asymmetry": 0.45}}}, "structure": {"cell": {"a": 3.923, "c": 16.751}, "sites": [["Sr", "2a", 0, 0, 0], ["Ca", "4e", 0, 0, 0.3302], ["F", "4d", 0, 0.5, 0.25], ["F", "8g", 0, 0.5, 0.0892]], "relaxed_in": "r²SCAN", "starting_structure": "a calculated one from the Alexandria database"}, "ground_state": {"method": "r²SCAN", "program": "dft", "energy_above_hull_meV_per_atom": 14, "magnetic_order": "none"}, "run_times": {"this_property": ["r²SCAN single point with electric field gradients (9 atoms, 400 k-points): 6 s on 4 vCPUs (AMD EPYC)."]}}